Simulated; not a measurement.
{"formula": "Ca2ZrWO6", "space_group": "P2_1/c", "property": "band gap and magnetic moments under pressure", "method": {"name": "r²SCAN+U (U = 3 eV on W), from cells of slightly less and more volume with the shape and atoms relaxed, at 0 K", "program": "dft", "known_error": "In our tests of r²SCAN on nine mostly stiff crystals without moments, the gap's dE/d ln V was on average 1.0 eV from the measured one and its dE/dP 7 meV per GPa, though a soft crystal's error per GPa can be many times that, and those tests say nothing of a magnet's slopes."}, "notes": ["The slopes leave out spin–orbit coupling, which can change them.", "The remaining notes are on the crystal's structure and ground state.", "The gap in r²SCAN+U may be too narrow, but a U on Mo or W can also open a gap in a crystal that is really a metal.", "The magnetic orders were compared without spin–orbit coupling, which is strong on W, and can change which is lowest.", "r²SCAN+U can choose the wrong magnetic order, or give one to a crystal that really has none."], "caution": "Some of these results are doubtful; see the notes after them.", "structure": {"cell": {"a": 5.548, "b": 5.719, "c": 9.645, "beta": 125.19}, "sites": [["Ca", "4e", 0.2659, 0.0528, 0.7493], ["Zr", "2a", 0, 0, 0], ["W", "2d", 0.5, 0, 0.5], ["O", "4e", 0.1521, 0.0355, 0.2552], ["O", "4e", 0.2545, 0.7051, 0.0562], ["O", "4e", 0.3591, 0.2092, 0.0541]], "relaxed_in": "r²SCAN+U (U = 3 eV on W)", "starting_structure": "a guess, made by putting other elements into a known structure and scaling its cell"}, "values": {"gap_slope_with_pressure_meV_per_GPa": -5.6, "gap_slope_with_log_volume_eV": 0.96, "least_direct_gap_slope_with_log_volume_eV": 0.3, "log_moment_slope_with_log_volume": 0.23, "hydrostatic_bulk_modulus_GPa": 170}, "ground_state": {"method": "r²SCAN+U", "program": "dft", "energy_above_hull_meV_per_atom": 57, "band_gap_eV": 1.64, "band_gap_with_spin_orbit_eV": 1.6, "magnetic_order": "antiferromagnetic"}, "notes_on_the_results": {"notes": ["With 2% less and more volume (steps of 0.02 in ln V), and the shape and atoms relaxed, in the same magnetic order, the pressure changes by +3.54 and −3.27 GPa, which is a bulk modulus of 170 GPa. Each 1% of volume changes a by 0.37%, b by 0.28% and c by 0.39%, and the angles too.", "The r²SCAN+U gap changes by −19 meV when squeezed and by +19 meV when stretched, so dE/d ln V is 0.96 eV and dE/dP is −5.6 meV per GPa.", "The least direct gap changes by −5 meV when squeezed and by +7 meV when stretched, so its dE/d ln V is 0.30 eV and its dE/dP is −1.7 meV per GPa.", "The integral of the spin density's size, which is 0.21 μB per atom, changes by −0.46% when squeezed and by +0.44% when stretched, so d ln m/d ln V is 0.23.", "A slope of under 1 eV in the volume is within the method's error, so even its sign is unsure.", "The remaining notes are on the crystal's structure and ground state.", "The lowest calculated mixture of competing phases rests on the fitted energy of W, with which that metal's compounds are usually off by 0.1 eV for each of its atoms, and seldom by over 0.3. Alloys and other metal-rich compounds of W are left out in r²SCAN+U, and one of them might lower the mixture."]}, "run_times": {"this_property": ["r²SCAN+U relaxation in a fixed cell, 7 runs (40 atoms, 90 k-points, spin-polarised): from 4.4 min (3 steps) to 51 min (6 steps) on 16 vCPUs (Intel Xeon), summing to 94 min.", "r²SCAN+U single point with band energies, 3 runs (40 atoms, 90 k-points, bands at 42 k-points, spin-polarised): 1.7 to 3.5 min each on 16 vCPUs, summing to 8.6 min.", "Together these used 27 vCPU-hours."]}}